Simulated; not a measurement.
{"formula": "KTlSeO4", "space_group": "Cmcm", "property": "orbital make-up of the electronic states", "method": {"name": "r²SCAN, with Löwdin's projections of the states", "program": "our DFT code", "known_error": "In our tests on 61 crystals, our DFT code and VASP agreed within 0.05 eV on a centre and 1 point on a share nine times in ten, but another choice of orbitals often changes a share by 10 to 60% of itself, and typically moves a centre by 0.1 eV, or by 0.3 for an early metal's d and 0.7 for a metal's p."}, "notes": ["Our DFT code projects the states on free atoms' orbitals, made orthogonal by Löwdin's method, and our own script averages over energy, so counts and shares are approximate.", "A shell's centre is the mean energy of the middle 80% of its filled states, over all its element's atoms, and its marks are the means around their 10% and 90% points. Its count includes its share of the bonds, so a formally empty shell has one too.", "What a shell has below the lowest energy that is counted, as in the 2s bands of N, O and F, is left out, so its count can be short.", "Energies are from the valence-band top, and states are counted down to −12 eV, or −17 for K 3p and Tl 6s. A shell may have gaps between its marks, so its centre is a mean and needn't be a level. Weight in a distant band can pull a mark far out, and the centre too.", "The shares of the highest filled and the lowest empty state are means over any states that are degenerate with them. Those within 0.3 eV can differ, since a flatter band nearby can outweigh that state.", "The rest of the states lies in shells that aren't named, such as most elements' outer s, or in no orbital, as between the atoms. Most metals' empty p shells aren't projected on, so their neighbours' counts and shares take in part of that weight.", "These states are calculated without spin–orbit coupling, which would split Se 4p and Tl 6p.", "The remaining notes are on the crystal's structure and ground state.", "The gap in r²SCAN is typically 20 to 30% too narrow, by our tests.", "With spin–orbit coupling a gap in r²SCAN is usually too narrow, so it needn't be nearer the real one than the gap without."], "values": {"filled_shells": {"K 3p": {"electrons_per_atom": 6.0, "centre_eV": -11.48, "lower_mark_eV": -11.6, "upper_mark_eV": -11.3}, "Tl 6s": {"electrons_per_atom": 1.9, "centre_eV": -2.65, "lower_mark_eV": -4.8, "upper_mark_eV": -0.3}, "Tl 6p": {"electrons_per_atom": 0.5, "centre_eV": -2.7, "lower_mark_eV": -7.2, "upper_mark_eV": -1.0}, "Se 4p": {"electrons_per_atom": 1.4, "centre_eV": -5.5, "lower_mark_eV": -5.8, "upper_mark_eV": -4.6}, "O 2p": {"electrons_per_atom": 4.9, "centre_eV": -2.4, "lower_mark_eV": -5.9, "upper_mark_eV": -0.8}}, "shares_within_0.3_eV_of_the_valence_band_top_percent": {"O 2p": 67, "Tl 6s": 30, "Tl 6p": 1, "the rest": 2}, "shares_within_0.3_eV_of_the_conduction_band_bottom_percent": {"Tl 6p": 57, "O 2p": 19, "Se 4p": 1, "Tl 6s": 1, "the rest": 22}, "shares_of_the_highest_filled_state_percent": {"O 2p": 63, "Tl 6s": 34, "Tl 6p": 1, "the rest": 2}, "shares_of_the_lowest_empty_state_percent": {"Tl 6p": 61, "O 2p": 17, "Se 4p": 1, "the rest": 20}}, "structure": {"cell": {"a": 6.217, "b": 10.297, "c": 8.195}, "sites": [["K", "4a", 0, 0, 0], ["Tl", "4c", 0, 0.3136, 0.25], ["Se", "4c", 0, 0.6514, 0.25], ["O", "8f", 0, 0.2559, 0.5868], ["O", "8g", 0.2149, 0.5559, 0.25]], "relaxed_in": "r²SCAN", "starting_structure": "a calculated one, made by putting other elements into a structure from the Materials Project or the Crystallography Open Database and relaxing it with the learned potential PET-OMat"}, "ground_state": {"method": "r²SCAN", "program": "our DFT code", "energy_above_hull_meV_per_atom": 10, "magnetic_order": "none"}, "notes_on_the_results": {"notes": ["The highest energy at which K 3p holds most of the states is −11.36 eV, and the next band begins 1.50 eV above that."]}, "run_times": {"this_property": ["Our DFT code, r²SCAN single point with density of states (14 atoms, 75 k-points, 847-point k-mesh for the density of states): 23 s on 16 vCPUs (Intel Xeon)."]}}